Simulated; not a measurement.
{"formula": "ZrAgInSn", "space_group": "Pmmm", "property": "plasma frequency and Fermi velocity", "method": {"name": "r²SCAN", "program": "The DFT code and BoltzTraP2 26.3.1", "known_error": "In our tests on 28 metals, its plasma frequencies missed the measured ones by 13% in the median and were mostly too high, most of all in the magnets Fe and FeSn, at 1.7 and 2.6 times the measured."}, "notes": ["BoltzTraP2 interpolated the bands from 396 irreducible k-points. The sums over the Fermi surface are at 300 K, without spin–orbit coupling. The plasma frequency is Drude's, unscreened. All electrons are taken to have one mean free path λ, which isn't calculated. Correlations that make electrons heavier are left out."], "values": {"plasma_frequency_eV": 5.0, "rms_fermi_velocity_1e5_m_per_s": 7.56, "resistivity_times_mean_free_path_1e-16_ohm_m2": 16.1, "lowest_plasma_frequency_eV": 4.5, "highest_plasma_frequency_eV": 5.79, "resistivity_times_mean_free_path_along_best_axis_1e-16_ohm_m2": 12.8, "resistivity_times_mean_free_path_along_worst_axis_1e-16_ohm_m2": 19.1}, "structure": {"cell": {"a": 4.177, "b": 4.398, "c": 4.568}, "sites": [["Zr", "1a", 0, 0, 0], ["Ag", "1g", 0, 0.5, 0.5], ["In", "1d", 0.5, 0, 0.5], ["Sn", "1f", 0.5, 0.5, 0]], "relaxed_in": "r²SCAN", "starting_structure": "a calculated one from the Alexandria database"}, "ground_state": {"method": "r²SCAN", "program": "dft", "energy_above_hull_meV_per_atom": 52, "magnetic_order": "none"}, "notes_on_the_results": {"notes": ["The plasma frequency is 5.79 eV along a, 4.62 along b and 4.50 along c, with a root mean square of 5.00. On their own k-mesh, these sums have 0.35 states per eV and atom at the Fermi level.", "The resistivity times λ is 12.8 × 10⁻¹⁶ Ω m² along a, 18.0 along b and 19.1 along c, with a harmonic mean of 16.1."]}, "run_times": {"this_property": ["r²SCAN single point with band energies, 3 runs (4 atoms, 504 k-points): from 13 s (bands at 160 k-points) to 17 s (bands at 320 k-points) on 4 vCPUs (AMD EPYC), summing to 47 s.", "BoltzTraP2, band interpolation and Boltzmann transport, 2 runs (4 atoms): 7 s (2 bands, 160 irreducible k-points) and 9 s (3 bands, 396 irreducible k-points) on 4 vCPUs (AMD EPYC).", "Together these used 4.2 vCPU-minutes."]}}